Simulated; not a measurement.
{"formula": "Na4BaCu3F12", "space_group": "Im-3", "property": "Bader charges", "method": {"name": "r²SCAN+U (U = 3 eV on Cu), with Bader's analysis of the density", "program": "our DFT code", "known_error": "In our tests on over 100 crystals, our DFT code's and VASP's mean charges of an element differed by 0.01 e in the median, and by about 0.3 e at most, in perchlorates, where our DFT code's match a calculation with all the electrons."}, "notes": ["A Bader charge is not an oxidation state: in a salt it's usually smaller, and in an alloy it also counts how the atoms share the space.", "Our own script averages the atoms' charges, and gives any maximum of the density on a bond between two like atoms of a non-metal or metalloid to those atoms.", "The remaining notes are on the crystal's structure and ground state.", "In our tests on five chlorides and bromides, the gap in r²SCAN with a U was up to 1.5 eV too narrow. We have tested no fluoride, whose gap may be several eV too narrow.", "r²SCAN+U can choose the wrong magnetic order, or give one to a crystal that really has none."], "caution": "The crystal's structure or ground state is in some doubt; see the notes after the results.", "values": {"mean_charges_e": {"Na": 0.89, "Ba": 1.73, "Cu": 1.39, "F": -0.79}, "mean_basin_volumes_Å3": {"Na": 7.3, "Ba": 23.3, "Cu": 11.3, "F": 14.3}}, "structure": {"cell": {"a": 8.019}, "sites": [["Na", "8c", 0.25, 0.25, 0.25], ["Ba", "2a", 0, 0, 0], ["Cu", "6b", 0, 0.5, 0.5], ["F", "24g", 0, 0.1581, 0.3236]], "relaxed_in": "r²SCAN+U (U = 3 eV on Cu)", "starting_structure": "a calculated one from the Alexandria database"}, "ground_state": {"method": "r²SCAN+U", "program": "our DFT code", "energy_above_hull_meV_per_atom": 31, "magnetic_order": "ferromagnetic", "kind_of_order_is_decided_in_this_method": false}, "notes_on_the_results": {"notes": ["The remaining notes are on the crystal's structure and ground state.", "Another structure of this formula, one from the Materials Project in space group Ia-3, lies 27 meV per atom below the crystal.", "The magnetic order is undecided, since the lowest states are too close to rank with confidence."]}, "run_times": {"this_property": ["Our DFT code, r²SCAN+U single point with Bader charges (20 atoms, 6×6×6 k-mesh, spin-polarised): 29 s on 16 vCPUs (Intel Xeon)."]}}